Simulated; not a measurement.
{"formula": "Ba21Al40", "space_group": "P31m", "property": "vacancy", "of": {"defect": "Al vacancy", "charge": 0}, "method": {"name": "r²SCAN supercell, relaxed in a fixed cell", "program": "dft", "known_error": "In 25 pure metals the vacancy's energy was 0.3 eV from the measured one on average and up to 1.1 eV off; no alloy or metallic compound was checked, and of magnetic compounds only two oxides, whose O vacancies were 0.3 and 0.9 eV too high."}, "notes": ["An element's sites are numbered in the order in which the structure lists them."], "structure": {"cell": {"a": 10.588, "c": 17.35}, "sites": [["Ba", "1a", 0, 0, 0], ["Ba", "1a", 0, 0, 0.2161], ["Ba", "2b", "1/3", "2/3", 0.0012], ["Ba", "2b", "1/3", "2/3", 0.2173], ["Ba", "3c", 0.3218, 0, 0.7153], ["Ba", "3c", 0.328, 0, 0.3214], ["Ba", "3c", 0.3326, 0, 0.93], ["Ba", "3c", 0.6647, 0, 0.4299], ["Ba", "3c", 0.6717, 0, 0.642], ["Al", "1a", 0, 0, 0.4263], ["Al", "1a", 0, 0, 0.6278], ["Al", "1a", 0, 0, 0.7907], ["Al", "2b", "1/3", "2/3", 0.4207], ["Al", "2b", "1/3", "2/3", 0.6701], ["Al", "3c", 0.1979, 0, 0.5289], ["Al", "3c", 0.4905, 0, 0.1102], ["Al", "3c", 0.6654, 0, 0.2238], ["Al", "3c", 0.6718, 0, 0.9956], ["Al", "3c", 0.754, 0, 0.8455], ["Al", "6d", 0.1548, 0.3333, 0.112], ["Al", "6d", 0.1652, 0.5017, 0.5382], ["Al", "6d", 0.1865, 0.6652, 0.8111]], "relaxed_in": "r²SCAN", "starting_structure": "a measured one from the Crystallography Open Database"}, "values": {"formation_energy_with_its_atom_put_in_its_element_eV": null, "element_as": null, "change_of_net_moment_muB": null}, "ground_state": {"method": "r²SCAN", "program": "dft", "energy_above_hull_meV_per_atom": 0, "magnetic_order": "none"}, "notes_on_the_results": {"notes": ["Its energy isn't settled. Of the 46 atoms over 5.0 Å away, it moves 1 by more than the 0.5 Å that is allowed. The largest such move is Al's 1.14 Å, so the supercell may be too small for it, or the crystal unstable. In a supercell of 61 atoms that repeats every 10.6 Å, the calculation gave 0.78 eV for the vacancy on Al13, against fcc Al (space group Fm-3m). A lone vacancy's energy in this crystal may be very different, so nothing here counts as a value. A learned potential (PET-OMat) gave DFT its first guess."]}, "run_times": {"this_property": ["The learned potential PET-OMat, relaxations of a supercell with a vacancy (60 atoms, 13 defect positions): 2.5 min on 16 vCPUs (AMD EPYC).", "r²SCAN relaxation in a fixed cell, 22 runs (12 k-points): from 18 s (60 atoms, 6 steps) to 1.7 min (60 atoms, 12 steps) on 16 vCPUs, summing to 17 min.", "r²SCAN single point, 18 runs: from 13 s (61 atoms, 12 k-points) to 3.8 min (61 atoms, 144 k-points) on 16 vCPUs, summing to 13 min.", "Together these used 8.7 vCPU-hours.", "Its runs, timed or not, include those on the perfect crystal, but not any shared ones behind its element's energy."]}}